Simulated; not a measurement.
{"formula": "K4AsH", "space_group": "C2/c", "property": "effective masses", "method": {"name": "r²SCAN+rVV10 without spin–orbit coupling or phonons, as the bare bands' conductivity masses, averaged over each edge's carriers at 300 K", "program": "The DFT code and BoltzTraP2 26.3.1", "known_error": "We have no test on bands as narrow as its holes', whose masses depend strongly on the functional, and whose real carriers often hop as small polarons, while in our tests the electrons' masses of 12 semiconductors were 8% off HSE06's."}, "notes": ["A carrier's mass is the harmonic mean over directions.", "The distance to the next band is the least at one k-point, among the states within 0.1 eV of the edge.", "Coordinates of k are in the reciprocal axes of the conventional cell."], "caution": "Some of these results are doubtful; see the notes after them.", "values": {"electron_mass_mₑ": 0.7, "electron_masses_by_direction_mₑ": {"at 2° from c": 0.35, "along b": 1.1, "at 2° from the normal to the bc plane": 2.1}, "electron_density_of_states_mass_mₑ": 1.2, "effective_density_of_conduction_states_at_300_K_per_cm3": 3.5e+19, "conduction_bottom_at": "near k = (0.23, 0, 0.01)", "distance_to_the_next_conduction_band_eV": 0.59, "hole_mass_mₑ": 3.5, "hole_masses_by_direction_mₑ": {"along b": 2.0, "at 6° from the normal to the ab plane": 4.4, "at 6° from a": 8.4}, "hole_density_of_states_mass_mₑ": 7.3, "effective_density_of_valence_states_at_300_K_per_cm3": 5e+20, "valence_top_at": "near k = (0.72, 0, −0.17)", "distance_to_the_next_valence_band_eV": 0.0}, "structure": {"cell": {"a": 9.723, "b": 15.889, "c": 7.119, "beta": 127.9}, "sites": [["K", "8f", 0.137, 0.2043, 0.1203], ["K", "8f", 0.233, 0.4712, 0.2672], ["As", "4e", 0, 0.6323, 0.25], ["H", "4e", 0, 0.0761, 0.25]], "relaxed_in": "r²SCAN+rVV10", "starting_structure": "a calculated one from the Alexandria database"}, "ground_state": {"method": "r²SCAN+rVV10", "program": "dft", "energy_above_hull_meV_per_atom": 65, "magnetic_order": "none"}, "notes_on_the_results": {"notes": ["HSE06 puts the valence top at zone-boundary point k = (0, 1, 0), so the holes' masses may differ from these.", "The remaining notes are on the crystal's structure and ground state.", "At its size, the gap in r²SCAN+rVV10 is typically 20 to 40% too narrow, by our tests, and can be under half the real one."]}, "run_times": {"this_property": ["r²SCAN+rVV10 single point with band energies, 6 runs (12 atoms, 60 k-points): from 11 s (bands at 48 k-points) to 49 s (bands at 320 k-points) on 16 vCPUs (Intel Xeon), summing to 3.0 min.", "r²SCAN+rVV10 single point with band energies (12 atoms, 60 k-points, bands at 2 k-points): 18 s on 4 vCPUs (Intel Xeon).", "BoltzTraP2, band interpolation and Boltzmann transport (12 atoms, 7 bands, 603 irreducible k-points): 22 s on 4 vCPUs (Intel Xeon).", "Together these used 50 vCPU-minutes."]}}